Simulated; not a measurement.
{"formula": "Sr2Cr2O5N", "space_group": "P4/mmm", "property": "band gap", "method": {"name": "HSE06, without phonons or spin–orbit coupling", "program": "dft", "known_error": "In our tests HSE06 left no gap in two magnets that are measured to have one of about 1 eV or more."}, "notes": ["The calculation keeps the crystal's symmetry, so it could miss a gap that needs orbitals or charges to order, or atoms to pair.", "The remaining notes are on the crystal's structure and ground state.", "r²SCAN+U can choose the wrong magnetic order, or give one to a crystal that really has none."], "caution": "The crystal's structure or ground state is in some doubt; see the notes after the results.", "values": {"band_gap_eV": 0.0, "sizes_of_the_largest_moments_within_atomic_spheres_μB": {"Cr": 1.69, "N": 0.75, "O": 0.17}}, "structure": {"cell": {"a": 3.872, "c": 7.47}, "sites": [["Sr", "1a", 0, 0, 0], ["Sr", "1b", 0, 0, 0.5], ["Cr", "2h", 0.5, 0.5, 0.2591], ["O", "1c", 0.5, 0.5, 0], ["O", "4i", 0, 0.5, 0.2525], ["N", "1d", 0.5, 0.5, 0.5]], "relaxed_in": "r²SCAN+U (U = 1 eV on Cr)", "starting_structure": "a calculated one from the Open Quantum Materials Database"}, "ground_state": {"method": "r²SCAN+U", "program": "dft", "energy_above_hull_meV_per_atom": 252, "band_gap_eV": 0.0, "magnetic_order": "antiferromagnetic", "kind_of_order_is_decided_in_this_method": false}, "notes_on_the_results": {"notes": ["The remaining notes are on the crystal's structure and ground state.", "The magnetic order is undecided, since the states that were compared may fill their orbitals differently.", "In its magnetic order, a distortion strains the crystal by up to 1.3%, which is averaged out in the structure that is given.", "The crystal comes out as a metal with its U, which suits insulators: a U favours moments, and an order of charges or orbitals that would open a gap can be missed."]}, "run_times": {"this_property": ["HSE06 single point with band energies, 2 runs (20 atoms, 64 k-points, bands at 6 k-points, spin-polarised): 34 to 39 s each on 16 vCPUs (AMD EPYC).", "PBEsol+U single point, 4 runs (20 atoms, 12 k-points, spin-polarised): 11 to 18 s each on 4 vCPUs (Intel Xeon), summing to 54 s.", "PBEsol+U search for the lowest filling of the orbitals (20 atoms, 12 k-points, spin-polarised, light settings): 26 s on 4 vCPUs (Intel Xeon).", "Together these used 25 vCPU-minutes."]}}